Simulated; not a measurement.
{"formula": "BaMgF4", "space_group": "Cmc2_1", "property": "relaxed structure and ground state", "method": {"name": "vdW-DF3-opt2", "program": "VASP 6.6.1", "in_general": "The crystal is relaxed with density functional theory in VASP, a plane-wave PAW code, using vdW-DF3-opt2, a nonlocal van der Waals functional, with spin. DFT starts from a learned potential's guess (PET-MAD or PET-OMat) where that lies near the starting structure, and from the starting structure too where the guess goes far. A few collinear magnetic orders are tried wherever a moment survives, and the relaxation keeps the starting symmetry unless such an order lowers it. All this is at 0 K, for perfectly ordered crystals, without zero-point energy, spin–orbit coupling or a Hubbard U. VASP gives the energies, forces and stresses, and our own optimiser moves the atoms and the cell, with the stress corrected for the finite cutoff."}, "structure": {"cell": {"a": 4.127, "b": 14.525, "c": 5.832}, "sites": [["Ba", "4a", 0, 0.1489, 0], ["Mg", "4a", 0, 0.4145, 0.0392], ["F", "4a", 0, 0.0788, 0.5492], ["F", "4a", 0, 0.3028, 0.2343], ["F", "4a", 0, 0.3343, 0.7716], ["F", "4a", 0, 0.4732, 0.3544]], "relaxed_in": "vdW-DF3-opt2", "starting_structure": "a measured one from the Crystallography Open Database", "before_relaxation": {"space_group": "Cmc2_1", "cell": {"a": 4.127, "b": 14.515, "c": 5.82}, "sites": [["Ba", "4a", 0, 0.1483, 0], ["Mg", "4a", 0, 0.4145, 0.0342], ["F", "4a", 0, 0.0789, 0.5434], ["F", "4a", 0, 0.3045, 0.2297], ["F", "4a", 0, 0.3347, 0.7692], ["F", "4a", 0, 0.4755, 0.345]]}}, "values": {"volume_Å3_per_atom": 14.57, "density_g_per_cm3": 4.51, "formation_energy_eV_per_atom": -3.89, "band_gap_eV": 6.98, "least_direct_gap_eV": 7.02, "magnetic_order": "none"}, "measured": ["Measured at 250 K: a = 4.127 Å, b = 14.515 Å and c = 5.820 Å (Posse et al., Acta Crystallographica B, 2009; COD 2104451). The relaxed volume is 0.3% larger. In the measured cell, the relaxed fractional coordinates put every atom within 0.05 Å of its measured place."], "notes_on_the_results": {"notes": ["Relaxed BaMgF₄: space group Cmc2_1, 12 atoms in the primitive cell, 14.57 Å³ per atom, 4.51 g/cm³", "Neighbours: Ba has 11 F at 2.61 to 3.36 Å [2 more F at 3.88 Å]. Mg has 6 F at 1.95 to 2.07 Å [MgF₆ octahedron, angles 80 to 99°]. F1 has 2 Mg at 2.07 Å (174° apart) and 3 Ba (1 at 2.82, 1 at 3.32 and 1 at 3.36 Å). F2 has 1 Mg at 1.98 Å and 3 Ba (1 at 2.62 and 2 at 2.67 Å). F3 has 1 Mg at 1.95 Å and 3 Ba (2 at 2.61 and 1 at 3.00 Å). F4 has 2 Mg at 1.96 and 2.03 Å (148° apart) and 2 Ba at 2.85 Å. The shortest Ba–Mg distance is 3.51 Å and Mg–Mg 3.83 Å.", "Formation energy: −3.890 eV per atom, from bcc Ba (space group Im-3m), hcp Mg (space group P6_3/mmc) and F₂ molecules.", "Magnetism: no moments survive from a start with parallel spins.", "Band gap (vdW-DF3-opt2): 6.98 eV, indirect, from a point near k = (0.46, 0.03, 0) to Γ. The least direct gap is 7.02 eV, at Γ. Here k is in the reciprocal axes of the conventional cell."]}, "run_times": {"this_calculation": ["VASP, vdW-DF3-opt2 single point, 2 runs (12 atoms): 60 s (144 k-points) and 78 s (36 k-points, spin-polarised, light settings) on 16 vCPUs.", "The learned potential PET-OMat, finite-difference Hessian to precondition DFT's relaxation (12 atoms): 12 s on 4 vCPUs (AMD EPYC).", "VASP, vdW-DF3-opt2 relaxation (12 atoms, 36 k-points, 3 steps): 1.8 min on 16 vCPUs (Intel Xeon).", "VASP, vdW-DF3-opt2 single point with band energies (12 atoms, 48 k-points, bands at 118 k-points): 2.5 min on 16 vCPUs (Intel Xeon).", "Together these used 1.8 vCPU-hours."]}}